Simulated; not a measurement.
{"formula": "CePdAl3", "space_group": "I4mm", "property": "a calculation that gave no result", "of": {"calculation": "a search for hops in a learned potential", "settings": {"ion": "Al", "by": "vacancy"}}, "method": {"name": "a search for hops in a learned potential, for the crystal as relaxed in r²SCAN", "program": "UPET 0.3.1, and the DFT code"}, "notes": ["The remaining notes are on the crystal's structure and ground state.", "r²SCAN leaves the 4f electron of trivalent Ce at the Fermi level, which can make an insulator a metal. A partly filled 4f shell has several states in r²SCAN, and a calculation can end in one that is up to 0.1 eV per atom above the lowest.", "r²SCAN can give a metal moments that are too large, or that the real one lacks, and can choose the wrong order."], "caution": "The crystal's structure or ground state is in some doubt; see the notes after the results.", "structure": {"cell": {"a": 4.311, "c": 10.708}, "sites": [["Ce", "2a", 0, 0, 0], ["Pd", "2a", 0, 0, 0.3574], ["Al", "2a", 0, 0, 0.5865], ["Al", "4b", 0, 0.5, 0.2415]], "relaxed_in": "r²SCAN", "starting_structure": "a calculated one from the Open Quantum Materials Database"}, "ground_state": {"method": "r²SCAN", "program": "dft", "energy_above_hull_meV_per_atom": 0, "magnetic_order": "antiferromagnetic", "kind_of_order_is_decided_in_this_method": false}, "notes_on_the_results": {"notes": ["No barrier is given for Al by vacancies in all three directions, since the lowest path that was found between Al's own sites needs a hop of 4.28 Å, while Pd's lie 2.45 Å from them, so that a cycle of jumps through those, which isn't tried, may be lower. So DFT had no sound path to calculate. The search ran in the learned potential PET-OMat, in a supercell of 50 atoms that repeats every 9.6 Å, with the crystal's lattice held. The vacancy and its saddles were then relaxed again in a cell of 300 atoms (19.3 Å), whose energies are given. The vacancy is lowest at Al1. It is 0.15 eV higher at Al2. Energies are counted from the vacancy's lowest form. The vacancy's lowest hops are one from Al1 to Al2, of 2.72 Å in the ac plane, with its saddle at 0.29 eV; one from Al2 to Al2, of 3.05 Å along ⟨110⟩, at 1.67 eV; one from Al1 to Al2, of 4.28 Å in the bc plane, at 2.65 eV; one from Al1 to Al1, of 4.31 Å along a, at 2.89 eV; one from Al2 to Al2, of 4.31 Å along a, at 2.91 eV. Of 9 candidate hops, 7 were followed to a saddle. As the potential relaxes them, without DFT, the hops that it followed to a saddle cross the crystal in all three directions at 2.65 eV, which fails a check and may be far off. That figure doesn't count as a value. Every barrier, place, length and energy here, but the perfect crystal's, comes from structures that the learned potential relaxed and DFT didn't. The potential's own figures are also in doubt, since the vacancy's forms shift against each other by 0.15 eV between supercells of 50 and 300 atoms. Within one search, any second potential only recalculates the energies, with no atom moved, and its figures aren't given here.", "The remaining notes are on the crystal's structure and ground state.", "The magnetic order is undecided, since the lowest states are too close to rank with confidence."]}, "run_times": {"this_calculation": ["The learned potential PET-OMat, relaxations and nudged elastic bands for a vacancy's hops, then single points of the smaller cell in MACE-MPA-0 (49 atoms, at least 7 paths, minima and saddles relaxed again with 299 atoms): 9.3 min on 16 vCPUs (AMD EPYC)."]}}